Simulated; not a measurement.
{"formula": "Sr3SiH2", "space_group": "Cmcm", "property": "effective masses", "method": {"name": "r²SCAN+rVV10 without spin–orbit coupling or phonons, as the bare bands' conductivity masses, averaged over each edge's carriers at 300 K", "program": "The DFT code and BoltzTraP2 26.3.1", "known_error": "In our tests against HSE06 with spin–orbit coupling, r²SCAN's mean masses were 8% off for the electrons of 12 semiconductors and 13% off for the holes of nine, which were mostly too light."}, "notes": ["A carrier's mass is the harmonic mean over directions.", "The distance to the next band is the least at one k-point, among the states within 0.1 eV of the edge."], "caution": "The crystal's structure or ground state is in some doubt; see the notes after the results.", "structure": {"cell": {"a": 9.322, "b": 12.358, "c": 5.197}, "sites": [["Sr", "4c", 0, 0.1109, 0.25], ["Sr", "8g", 0.1984, 0.3779, 0.25], ["Si", "4c", 0, 0.7098, 0.25], ["H", "8e", 0.1594, 0, 0]], "relaxed_in": "r²SCAN+rVV10", "starting_structure": "a calculated one from the Alexandria database"}, "values": {"electron_mass_mₑ": 0.28, "electron_masses_by_direction_mₑ": {"along c": 0.13, "along a": 0.62, "along b": 0.66}, "electron_density_of_states_mass_mₑ": 0.36, "effective_density_of_conduction_states_at_300_K_per_cm3": 5.5e+18, "conduction_bottom_at": "Γ", "distance_to_the_next_conduction_band_eV": 0.66, "hole_mass_mₑ": 1.2, "hole_masses_by_direction_mₑ": {"along a": 0.58, "along b": 2.1, "along c": 3.9}, "hole_density_of_states_mass_mₑ": 1.8, "effective_density_of_valence_states_at_300_K_per_cm3": 5.9e+19, "valence_top_at": "Γ", "distance_to_the_next_valence_band_eV": 0.02}, "ground_state": {"method": "r²SCAN+rVV10", "program": "dft", "energy_above_hull_meV_per_atom": 55, "magnetic_order": "none"}, "notes_on_the_results": {"notes": ["The remaining notes are on the crystal's structure and ground state.", "At its size, the gap in r²SCAN+rVV10 is typically 20 to 40% too narrow, by our tests, and can be under half the real one."]}, "run_times": {"this_property": ["r²SCAN+rVV10 single point with band energies, 6 runs (12 atoms, 80 k-points): from 7 s (bands at 239 k-points) to 19 s (bands at 320 k-points) on 16 vCPUs (Intel Xeon), summing to 68 s.", "BoltzTraP2, band interpolation and Boltzmann transport (12 atoms, 5 bands, 657 irreducible k-points): 16 s on 4 vCPUs (AMD EPYC).", "Together these used 19 vCPU-minutes."]}}